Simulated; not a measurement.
{"formula": "RbPrS2", "space_group": "R-3m", "property": "Seebeck coefficient against doping and temperature", "of": {"carriers": "holes"}, "method": {"name": "Boltzmann equation at a constant relaxation time, on HSE06's bands without spin–orbit coupling, as our own script fitted them to its levels and r²SCAN's", "program": "Our DFT code and BoltzTraP2 26.3.1", "known_error": "In our only tests with gaps over 1 eV in r²SCAN, on three oxides and TiCoSb, whose gaps reach 2.2 eV, it fell short of all 14 measured coefficients, typically by a third. Those tests were with spin–orbit coupling."}, "notes": ["BoltzTraP2 interpolated the bands from 297 k-points that symmetry leaves distinct, and misses further points near the edges by about 2 meV.", "Each mass is that of one parabolic band with as many holes and the same conductivity or Seebeck coefficient.", "The values without an axis are for grains of all orientations side by side.", "While one sign of carrier conducts, the coefficient depends on how the relaxation time changes with energy, and not on its length. The second set of values has scattering in proportion to the density of states, which in doped crystals missed measurements by more, nearly always falling short, and sometimes had the wrong sign.", "Doping only moves the Fermi level in the static crystal's bands, which is crude at 10²¹ per cm³. Phonon drag and polarons are left out, and whether the crystal can be so doped or so heated isn't calculated.", "The remaining notes are on the crystal's structure and ground state.", "Pr is calculated as trivalent, with its 4f electrons held in the core, so their moment and levels are left out. Its PAW file is pslibrary's, regenerated with an added f projector that was set by agreement with VASP.", "The gap in r²SCAN+rVV10 is usually too narrow, but the 4f levels that are left out, above all Pr's and Tb's, can really lie inside a wide gap, and make the real one narrower still."], "caution": "Some of these results are doubtful; see the notes after them.", "structure": {"cell": {"a": 4.229, "c": 22.899}, "sites": [["Rb", "3a", 0, 0, 0], ["Pr", "3b", 0, 0, 0.5], ["S", "6c", 0, 0, 0.2339]], "relaxed_in": "r²SCAN+rVV10", "starting_structure": "a measured one from the Crystallography Open Database"}, "values": {"net_doping_per_cm3": [1e+18, 1e+19, 1e+20, 1e+21], "seebeck_coefficient_microvolt_per_K": {"300 K": [567, 370, 184, 65], "600 K": [682, 484, 292, 141], "900 K": [766, 568, 372, 200]}, "seebeck_coefficient_with_scattering_by_density_of_states_microvolt_per_K": {"300 K": [502, 306, 126, -13], "600 K": [598, 400, 207, 42], "900 K": [666, 468, 272, 97]}, "seebeck_coefficient_by_axis_microvolt_per_K": {"a": {"300 K": [569, 372, 186, 57], "600 K": [679, 482, 289, 135], "900 K": [762, 564, 369, 197]}, "c": {"300 K": [546, 349, 167, 141], "600 K": [710, 513, 326, 188], "900 K": [794, 596, 401, 220]}}, "conductivity_over_relaxation_time_1e18_per_ohm_m_s": {"300 K": [0.031, 0.31, 2.9, 19], "600 K": [0.022, 0.22, 2.1, 16], "900 K": [0.017, 0.17, 1.6, 14]}, "conductivity_over_relaxation_time_by_axis_1e18_per_ohm_m_s": {"a": {"300 K": [0.042, 0.42, 4.0, 26], "600 K": [0.03, 0.3, 2.9, 21], "900 K": [0.022, 0.22, 2.2, 18]}, "c": {"300 K": [0.0084, 0.083, 0.73, 4.8], "600 K": [0.0061, 0.061, 0.59, 5.3], "900 K": [0.0053, 0.053, 0.52, 4.9]}}, "fermi_level_below_the_valence_band_top_eV": {"300 K": [-0.11, -0.04, 0.03, 0.15], "600 K": [-0.28, -0.16, -0.04, 0.12], "900 K": [-0.49, -0.31, -0.13, 0.07]}, "conductivity_mass_in_electron_masses": {"300 K": [0.92, 0.92, 0.96, 1.5], "600 K": [1.3, 1.3, 1.3, 1.8], "900 K": [1.7, 1.7, 1.7, 2.0]}, "seebeck_mass_in_electron_masses": {"300 K": [1.8, 1.8, 1.8, 2.2], "600 K": [2.2, 2.2, 2.2, 2.8], "900 K": [2.7, 2.7, 2.8, 3.2]}, "highest_power_factor_over_relaxation_time_1e10_W_per_m_K2_s": {"300 K": 10, "600 K": 32, "900 K": 55}, "doping_at_that_power_factor_per_cm3": {"300 K": 2e+20, "600 K": 1e+21, "900 K": 1e+21}, "seebeck_coefficient_at_that_power_factor_microvolt_per_K": {"300 K": 147, "600 K": 141, "900 K": 200}, "gap_of_these_bands_eV": 3.12}, "ground_state": {"method": "r²SCAN+rVV10", "program": "our DFT code", "energy_above_hull_meV_per_atom": 0, "magnetic_order_without_4f_moments": "none"}, "notes_on_the_results": {"notes": ["The bands are r²SCAN's, corrected by a fit to HSE06's own levels at 56 k-points. Near the edges the fit misses a point that is left out of it by about 1 meV, on average.", "The bands have a gap of 3.12 eV, against a gap of 2.57 eV in r²SCAN. The 4f electrons of Pr are held in the core. That leaves out their moments, which would scatter the carriers, and their levels, which may lie in the gap and trap them.", "Within 0.3 eV of their top, the valence bands have maxima at Γ (one valley, shared by 2 bands) and at Γ (one valley, 0.20 eV lower).", "These bands leave out spin–orbit coupling, which our DFT code can't give with the PAW files that we made to hold 4f in the core. It would change the coefficient wherever it splits or moves a band's edge, and may well split the holes', which several bands share. In VASP's r²SCAN, the bands have a gap of 2.54 eV with it, and a gap of 2.59 eV without.", "The highest power factor is sought among the dopings of 10¹⁷ to 10²¹ per cm³ that give the coefficient the carriers' own sign, and leave the Fermi level within 0.5 eV of the gap. At 600 and 900 K it is still rising at one of those limits."]}, "run_times": {"this_property": ["Our DFT code, r²SCAN single point, 2 runs (4 atoms): 6 s (100 k-points) and 8 s (392 k-points) on 4 vCPUs (Intel Xeon).", "Our DFT code, r²SCAN single point with band energies, 6 runs (4 atoms, 100 k-points): from 4 s (bands at 8 k-points) to 11 s (bands at 163 k-points) on 4 vCPUs (Intel Xeon), summing to 42 s.", "Gaussian-process model of a hybrid's correction to the bands, 3 runs: 1 to 2 s each on 4 vCPUs (AMD EPYC), summing to 5 s.", "Our DFT code, HSE06 single point with band energies, 2 runs (4 atoms, 49 k-points, light settings): 83 s (bands at 20 k-points) and 97 s (bands at 28 k-points) on 16 vCPUs (Intel Xeon).", "BoltzTraP2, band interpolation and Boltzmann transport (4 atoms, 4 bands, 297 irreducible k-points): 5 s on 4 vCPUs (AMD EPYC).", "BoltzTraP2, band interpolation and search for valleys (4 atoms, 4 bands, 297 irreducible k-points): 4 s on 4 vCPUs (AMD EPYC).", "Together these used 53 vCPU-minutes."]}}